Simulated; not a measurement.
{"material": "amorphous Ti₀.₉P₀.₁O₂.₀₅ on GaN", "family": "amorphous insulators on GaN and silicon carbide", "design": {"channel": "GaN", "host": "Ti", "guest": "P", "share": 0.1, "nitrogen": 0}, "what": "one cell of amorphous Ti₀.₉P₀.₁O₂.₀₅", "formula": "Ti31O72P4", "method": "Quenched from the melt with the learned potential PET-MAD, which also gave the vibrations, and relaxed with its cell in r²SCAN (our DFT code). The gap with vibrations is from one snapshot, so its difference from the gap at rest is noisy. A gap is at Γ. It passes over one filled level for every 20 anions, and up to as many empty ones that are spread over fewer than ten atoms. Our DFT code is version 0.2.0, and VASP is version 6.6.1, in our patched build r10. PET-MAD gives forces in two ways, as the gradient of its energy and by a quicker direct prediction, which needn't agree with it. This cell was quenched with the gradient, and the glasses in the method's own check against measurements with the direct forces. The optical permittivity is from r²SCAN in VASP.", "check_against_measurements": {"summary": "Barriers for holes were compared with 18 photoemission values from three groups, mostly of simple oxides on GaN. A change of insulator within one group's values was 0.63 eV off, against 1.03 eV for predicting no change, but among the metal oxides alone it was hardly better than predicting no change. Barriers for electrons failed the same check (1.6 eV off, no better than no change), and oxynitrides, the interface's own dipole and the other properties are unchecked.", "properties": {"barrier for holes": {"bar": "missed, with an error in a change of 0.63 eV, where 0.5 was allowed and predicting no change gives 1.03", "least_change_taken_as_resolved": "0.65 eV"}}, "failed": {"barrier for electrons": "an error in a change of 1.63 eV, against a bar of 0.50 and 1.60 for predicting no change"}}, "known_limit": "Against 12 measured cases on GaN and SiC, ten of this method's conduction edges were within about 0.8 eV, as often high as low. MgO's was about 3 eV too low, and that of an oxide of Al and Ti 1.5 eV too high. So a change in the barrier for electrons between insulators was no better than predicting none.", "caveats": ["By our own rule, a cell is partly crystallised if its cations' strongest Bragg peak is over half a perfect crystal's. Glassy ones have 0.15 to 0.4 of it, and some lie between.", "The hybrid's gaps of these glasses can miss those of real films by about 2 eV either way. Silica's is 9.9 eV against a measured 8.9 (Afanas'ev and Stesmans, 2000), and MgO's barriers on GaN are 2.3 eV for holes and 0.1 for electrons, against a measured 1.2 and 2.8 (Supardan and colleagues, 2019)."], "quench_ps": 14.7, "partly_crystallised": false, "density_g_cm3": 2.963, "optical_permittivity_zz": 4.01, "gap_ev": {"r2scan": 3.534, "hse06": 4.718, "dielectric_dependent_pbe0": 5.478, "dielectric_dependent_pbe0_with_vibrations": 4.943}, "cations": {"P": {"anions_around": 4.0, "median_bond_angstrom": 1.532}, "Ti": {"anions_around": 5.065, "median_bond_angstrom": 1.879}}, "largest_force_left_ev_angstrom": 0.038, "structure_from_learned_potential": {"lattice_angstrom": [[11.589, 0.0, 0.0], [0.0, 11.589, 0.0], [0.0, 0.0, 11.589]], "sites_fractional": [["Ti", 0.7871, 0.286, 0.4775], ["Ti", 0.0441, 0.1588, 0.5411], ["P", 0.7459, 0.0505, 0.8591], ["O", 0.9254, 0.0334, 0.13], ["O", 0.4806, 0.7765, 0.5902], ["Ti", 0.1393, 0.608, 0.9209], ["O", 0.6075, 0.6589, 0.4373], ["Ti", 0.4526, 0.2668, 0.0598], ["O", 0.3814, 0.634, 0.3686], ["O", 0.6153, 0.9744, 0.1629], ["O", 0.5017, 0.2547, 0.617], ["O", 0.0033, 0.5498, 0.9641], ["O", 0.8607, 0.1016, 0.8167], ["O", 0.5013, 0.0113, 0.5936], ["O", 0.7978, 0.3746, 0.9815], ["O", 0.5065, 0.493, 0.5801], ["O", 0.0517, 0.1674, 0.6962], ["O", 0.962, 0.2692, 0.463], ["O", 0.2047, 0.4108, 0.5817], ["Ti", 0.1756, 0.8459, 0.8211], ["O", 0.2021, 0.1271, 0.2157], ["Ti", 0.159, 0.5469, 0.6698], ["O", 0.4485, 0.1916, 0.197], ["O", 0.7969, 0.8663, 0.5328], ["O", 0.2425, 0.7745, 0.2318], ["Ti", 0.2476, 0.8446, 0.0953], ["Ti", 0.3495, 0.0814, 0.2411], ["Ti", 0.7551, 0.7233, 0.4711], ["O", 0.8167, 0.3561, 0.332], ["P", 0.2199, 0.3377, 0.473], ["Ti", 0.5224, 0.6029, 0.2969], ["O", 0.2714, 0.965, 0.9189], ["O", 0.4345, 0.5601, 0.9444], ["O", 0.7682, 0.6384, 0.982], ["O", 0.5949, 0.3498, 0.1306], ["O", 0.8782, 0.6209, 0.4691], ["Ti", 0.6732, 0.8508, 0.2644], ["O", 0.0077, 0.2515, 0.2012], ["O", 0.9876, 0.7537, 0.202], ["Ti", 0.5054, 0.8727, 0.0765], ["Ti", 0.4961, 0.3641, 0.4966], ["O", 0.7876, 0.8615, 0.1152], ["O", 0.5932, 0.7898, 0.9658], ["O", 0.1198, 0.6988, 0.7795], ["Ti", 0.6558, 0.3942, 0.2756], ["Ti", 0.472, 0.7047, 0.8858], ["O", 0.3472, 0.3342, 0.4391], ["Ti", 0.6967, 0.2705, 0.031], ["O", 0.0707, 0.1553, 0.973], ["O", 0.056, 0.9519, 0.8263], ["Ti", 0.2552, 0.7205, 0.3795], ["O", 0.3912, 0.0954, 0.7909], ["O", 0.7477, 0.9203, 0.861], ["O", 0.4003, 0.0342, 0.381], ["O", 0.2519, 0.6497, 0.5842], ["Ti", 0.8527, 0.5175, 0.933], ["Ti", 0.9657, 0.6498, 0.3236], ["O", 0.9759, 0.5065, 0.2642], ["O", 0.5518, 0.6479, 0.7672], ["O", 0.1437, 0.3785, 0.3734], ["O", 0.3145, 0.8418, 0.4688], ["O", 0.7322, 0.0995, 0.9838], ["O", 0.0107, 0.5332, 0.633], ["Ti", 0.833, 1.0, 0.4642], ["O", 0.1945, 0.5017, 0.8142], ["Ti", 0.7645, 0.0511, 0.159], ["Ti", 0.0197, 0.0979, 0.8337], ["O", 0.6741, 0.5395, 0.2447], ["O", 0.2237, 0.8909, 0.6783], ["O", 0.9276, 0.8099, 0.9632], ["O", 0.3478, 0.1557, 0.9911], ["O", 0.516, 0.4476, 0.3455], ["Ti", 0.5163, 0.124, 0.6945], ["O", 0.7971, 0.3968, 0.5846], ["Ti", 0.3231, 0.7784, 0.6338], ["P", 0.3674, 0.5263, 0.0545], ["O", 0.7916, 0.7533, 0.3183], ["Ti", 0.5645, 0.6373, 0.6092], ["O", 0.1021, 0.6704, 0.3913], ["Ti", 0.9867, 0.3557, 0.3111], ["O", 0.2427, 0.5674, 0.0461], ["O", 0.9892, 0.0248, 0.4827], ["O", 0.6529, 0.0979, 0.7784], ["O", 0.7455, 0.2008, 0.1733], ["Ti", 0.7692, 0.794, 0.9726], ["O", 0.3682, 0.9531, 0.1495], ["O", 0.5628, 0.2494, 0.9486], ["Ti", 0.8543, 0.5356, 0.626], ["O", 0.6336, 0.3012, 0.4294], ["O", 0.7802, 0.1329, 0.5276], ["O", 0.433, 0.5686, 0.1586], ["O", 0.3503, 0.7604, 0.7974], ["O", 0.115, 0.9464, 0.1083], ["O", 0.7851, 0.9975, 0.3115], ["O", 0.7257, 0.6466, 0.6202], ["P", 0.3729, 0.0494, 0.9153], ["O", 0.4844, 0.9901, 0.9543], ["O", 0.5983, 0.888, 0.3991], ["Ti", 0.968, 0.867, 0.1016], ["O", 0.1669, 0.767, 0.9771], ["O", 0.3602, 0.3931, 0.0561], ["O", 0.1888, 0.2085, 0.4986], ["Ti", 0.0703, 0.1181, 0.1257], ["O", 0.5581, 0.7624, 0.2057], ["O", 0.8368, 0.523, 0.7817], ["Ti", 0.4636, 0.9227, 0.4702], ["O", 0.3876, 0.7782, 0.0282]]}, "structure_after_r2scan": {"lattice_angstrom": [[11.625, -0.035, -0.399], [-0.035, 11.522, -0.04], [-0.399, -0.04, 11.561]], "sites_fractional": [["Ti", 0.7909, 0.2823, 0.4765], ["Ti", 0.0497, 0.1618, 0.545], ["P", 0.7427, 0.0499, 0.8566], ["O", 0.9284, 0.0344, 0.1405], ["O", 0.485, 0.7751, 0.5886], ["Ti", 0.1345, 0.6085, 0.916], ["O", 0.6086, 0.662, 0.4398], ["Ti", 0.4518, 0.2675, 0.0601], ["O", 0.3807, 0.6323, 0.367], ["O", 0.6165, 0.9762, 0.1648], ["O", 0.4988, 0.2511, 0.6128], ["O", 0.0034, 0.5526, 0.9669], ["O", 0.8578, 0.0935, 0.8155], ["O", 0.4899, 0.0053, 0.6016], ["O", 0.7929, 0.3742, 0.9799], ["O", 0.5205, 0.4896, 0.5783], ["O", 0.0511, 0.171, 0.7012], ["O", 0.9652, 0.2715, 0.4632], ["O", 0.2193, 0.4159, 0.5849], ["Ti", 0.1715, 0.8461, 0.808], ["O", 0.2073, 0.1302, 0.2175], ["Ti", 0.1628, 0.5482, 0.672], ["O", 0.4557, 0.1958, 0.1997], ["O", 0.8145, 0.8656, 0.5424], ["O", 0.2385, 0.7698, 0.2229], ["Ti", 0.2447, 0.845, 0.0892], ["Ti", 0.3559, 0.0845, 0.238], ["Ti", 0.7598, 0.726, 0.4786], ["O", 0.8126, 0.3539, 0.3324], ["P", 0.2237, 0.3411, 0.4765], ["Ti", 0.5221, 0.6055, 0.3008], ["O", 0.2648, 0.9662, 0.9104], ["O", 0.4267, 0.5569, 0.9402], ["O", 0.7664, 0.638, 0.9766], ["O", 0.5953, 0.3556, 0.1257], ["O", 0.8794, 0.6214, 0.4753], ["Ti", 0.6735, 0.8569, 0.2724], ["O", 0.0058, 0.2526, 0.2022], ["O", 0.9821, 0.7541, 0.2085], ["Ti", 0.501, 0.872, 0.0777], ["Ti", 0.5008, 0.3618, 0.492], ["O", 0.7856, 0.8648, 0.1143], ["O", 0.5888, 0.7892, 0.9717], ["O", 0.1164, 0.6932, 0.7672], ["Ti", 0.6526, 0.3968, 0.2772], ["Ti", 0.4718, 0.701, 0.8849], ["O", 0.3462, 0.3368, 0.4361], ["Ti", 0.693, 0.2707, 0.0297], ["O", 0.0669, 0.1507, 0.9744], ["O", 0.049, 0.9455, 0.8116], ["Ti", 0.2546, 0.7178, 0.3718], ["O", 0.3804, 0.1013, 0.7897], ["O", 0.734, 0.9189, 0.8558], ["O", 0.4096, 0.0319, 0.3776], ["O", 0.2584, 0.6502, 0.5876], ["Ti", 0.8517, 0.5167, 0.9343], ["Ti", 0.9605, 0.6516, 0.329], ["O", 0.9643, 0.5081, 0.2671], ["O", 0.554, 0.6467, 0.7705], ["O", 0.14, 0.3823, 0.3776], ["O", 0.3164, 0.8417, 0.4615], ["O", 0.7362, 0.0995, 0.9813], ["O", 0.0148, 0.5163, 0.6314], ["Ti", 0.8451, 0.9975, 0.4688], ["O", 0.1945, 0.4995, 0.8172], ["Ti", 0.7664, 0.0496, 0.159], ["Ti", 0.0172, 0.0934, 0.831], ["O", 0.6718, 0.5436, 0.2526], ["O", 0.2175, 0.8879, 0.6677], ["O", 0.9219, 0.8159, 0.9664], ["O", 0.3435, 0.1537, 0.9925], ["O", 0.5149, 0.4467, 0.3429], ["Ti", 0.5046, 0.1253, 0.6979], ["O", 0.7982, 0.3946, 0.5842], ["Ti", 0.3264, 0.7826, 0.629], ["P", 0.3654, 0.5261, 0.0505], ["O", 0.792, 0.7561, 0.3246], ["Ti", 0.5713, 0.6381, 0.6132], ["O", 0.1037, 0.6686, 0.394], ["Ti", 0.9829, 0.356, 0.3127], ["O", 0.2421, 0.5701, 0.0438], ["O", 0.0011, 0.0245, 0.4835], ["O", 0.649, 0.1048, 0.776], ["O", 0.7429, 0.1996, 0.1715], ["Ti", 0.7646, 0.7954, 0.9709], ["O", 0.3673, 0.9538, 0.1463], ["O", 0.5545, 0.2423, 0.9488], ["Ti", 0.8603, 0.5326, 0.6272], ["O", 0.6344, 0.2958, 0.4288], ["O", 0.7954, 0.1304, 0.5314], ["O", 0.4369, 0.5703, 0.1551], ["O", 0.3538, 0.7646, 0.7937], ["O", 0.1136, 0.9446, 0.1067], ["O", 0.7914, 0.9978, 0.3142], ["O", 0.732, 0.6483, 0.6252], ["P", 0.3671, 0.0507, 0.9122], ["O", 0.4789, 0.9896, 0.9527], ["O", 0.6093, 0.892, 0.4098], ["Ti", 0.965, 0.87, 0.1089], ["O", 0.1638, 0.7685, 0.9644], ["O", 0.3559, 0.3925, 0.0538], ["O", 0.1926, 0.2127, 0.5058], ["Ti", 0.0701, 0.1201, 0.1284], ["O", 0.5532, 0.7681, 0.2119], ["O", 0.8436, 0.5194, 0.7822], ["Ti", 0.4693, 0.918, 0.471], ["O", 0.3838, 0.7762, 0.0257]]}, "run_times": ["r²SCAN and HSE06 on the channel's crystal in our DFT code (4 atoms): 11 s on 16 vCPUs (Intel Xeon).", "melt and quench of the insulator on the channel with PET-MAD, 10 runs (287 atoms): 786 to 1,757 s each on 16 vCPUs (AMD EPYC, Intel Xeon).", "r²SCAN relaxation of the stack in our DFT code, 10 runs (377 atoms): 444 to 1,062 s each on 16 vCPUs (AMD EPYC, Intel Xeon).", "melt, quench and vibrations of the glass with PET-MAD, on its energy's gradient, 6 runs (107 atoms): 3,587 to 3,817 s each on 4 vCPUs (AMD EPYC).", "r²SCAN relaxation of the glass in our DFT code, 6 runs (107 atoms): 147 to 732 s each on 16 vCPUs (AMD EPYC, Intel Xeon).", "levels of the glass in our DFT code, once with HSE06 and twice with dielectric-dependent PBE0, 6 runs (107 atoms): 307 to 681 s each on 16 vCPUs (AMD EPYC, Intel Xeon)."]}